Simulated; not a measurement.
{"series": "AlN with 3 X on cation sites and 1 cation vacancy, in a cell of 48 formula units, as a film at -1% strain", "what_changes": "the element X", "about": "These values are gathered from the members' own records, and the series may have further members that aren't given here. A pair of members is compared in the methods that have both. The methods disagree on it if two put it in opposite orders, each by more than any stated margin, and it's otherwise too close to tell if one is within that margin. Signs are counted likewise. A percentage is null where the mean size is within the margin. Agreement between methods doesn't show that they're right.", "quantities": [{"quantity": "the wurtzite phase's gap, in eV", "methods_and_checks": ["DFT, from structures that the learned potential PET-MAD proposed. Each semilocal functional has its own relaxations, and any other method is a single point on those of r²SCAN+rVV10. A film is a bulk cell, strained from its own composition's stress-free wurtzite phase. The gap counts a defect's level. The nearest checks against measurements follow. The HSE06 gap, against AlScN, AlBN, AlYN and ZnMgO films: 12% off on 13 values (mark 10%); the changes are 39% off; 7 of 8 go the right way. This missed our marks."], "members": [{"member": "Hf", "r²SCAN+rVV10": 3.19, "r²SCAN": 3.21, "PBEsol": 2.58, "LDA": 2.65, "HSE06": 3.96}, {"member": "Zr", "r²SCAN+rVV10": 2.85, "r²SCAN": 2.86, "PBEsol": 2.41, "LDA": 2.39, "HSE06": 3.7}, {"member": "Si", "r²SCAN+rVV10": 3.32, "r²SCAN": 3.33, "PBEsol": 2.64, "LDA": 2.91, "HSE06": 4.08}], "agreement": {"margin": 0.03, "all methods": {"on_each_member's_sign": {"agree": 3, "disagree": 0}, "on_each_pair's_order": {"agree": 3, "disagree": 0}}, "r²SCAN against r²SCAN+rVV10": {"on_each_member's_sign": {"agree": 3, "disagree": 0}, "on_each_pair's_order": {"agree": 3, "disagree": 0}, "mean_difference": 0.0133, "mean_absolute_difference_as_percent_of_the_mean_size": 0.4, "mean_absolute_difference_in_changes_between_members_as_percent_of_their_mean_size": 2.1}, "PBEsol against r²SCAN+rVV10": {"on_each_member's_sign": {"agree": 3, "disagree": 0}, "on_each_pair's_order": {"agree": 3, "disagree": 0}, "mean_difference": -0.577, "mean_absolute_difference_as_percent_of_the_mean_size": 18.5, "mean_absolute_difference_in_changes_between_members_as_percent_of_their_mean_size": 51.1}, "LDA against r²SCAN+rVV10": {"on_each_member's_sign": {"agree": 3, "disagree": 0}, "on_each_pair's_order": {"agree": 3, "disagree": 0}, "mean_difference": -0.47, "mean_absolute_difference_as_percent_of_the_mean_size": 15.1, "mean_absolute_difference_in_changes_between_members_as_percent_of_their_mean_size": 27.7}, "HSE06 against r²SCAN+rVV10": {"on_each_member's_sign": {"agree": 3, "disagree": 0}, "on_each_pair's_order": {"agree": 3, "disagree": 0}, "mean_difference": 0.793, "mean_absolute_difference_as_percent_of_the_mean_size": 25.4, "mean_absolute_difference_in_changes_between_members_as_percent_of_their_mean_size": 19.1}}}, {"quantity": "the barrier to uniform reversal by the layered hexagonal structure, in meV per formula unit", "methods_and_checks": ["DFT, from structures that the learned potential PET-MAD proposed. Each semilocal functional has its own relaxations, and any other method is a single point on those of r²SCAN+rVV10. A film is a bulk cell, strained from its own composition's stress-free wurtzite phase. A barrier is its top over the starting state, so it leaves out the larger climb from any lower structure on the way. Barriers have no measured values. The nearest checks against measurements follow, for r²SCAN+rVV10. The steepest slope of a uniform reversal's energy against its polarisation, in stress-free cells, against alloy films' coercive fields: 4.0 times as large on 9 values (mark 50%). This missed our marks. In clamped AlScN it's 6 times. Films switch by nuclei and moving walls. That slope's relative changes, against those of coercive fields: the changes are 39% off; 12 of 14 go the right way. This met our marks."], "members": [{"member": "Hf", "r²SCAN+rVV10": 423.9, "r²SCAN": 427.7, "PBEsol": 386.4, "LDA": 396.2, "HSE06": 421.0}, {"member": "Zr", "r²SCAN+rVV10": 399.9, "r²SCAN": 404.4, "PBEsol": 360.8, "LDA": 368.2, "HSE06": 394.0}, {"member": "Si", "r²SCAN+rVV10": 480.6, "r²SCAN": 484.1, "PBEsol": 442.5, "LDA": 452.5, "HSE06": 476.9}], "agreement": {"margin": 2.0, "all methods": {"on_each_member's_sign": {"agree": 3, "disagree": 0}, "on_each_pair's_order": {"agree": 3, "disagree": 0}}, "r²SCAN against r²SCAN+rVV10": {"on_each_member's_sign": {"agree": 3, "disagree": 0}, "on_each_pair's_order": {"agree": 3, "disagree": 0}, "mean_difference": 3.93, "mean_absolute_difference_as_percent_of_the_mean_size": 0.9, "mean_absolute_difference_in_changes_between_members_as_percent_of_their_mean_size": 1.2}, "PBEsol against r²SCAN+rVV10": {"on_each_member's_sign": {"agree": 3, "disagree": 0}, "on_each_pair's_order": {"agree": 3, "disagree": 0}, "mean_difference": -38.2, "mean_absolute_difference_as_percent_of_the_mean_size": 8.8, "mean_absolute_difference_in_changes_between_members_as_percent_of_their_mean_size": 2.0}, "LDA against r²SCAN+rVV10": {"on_each_member's_sign": {"agree": 3, "disagree": 0}, "on_each_pair's_order": {"agree": 3, "disagree": 0}, "mean_difference": -29.2, "mean_absolute_difference_as_percent_of_the_mean_size": 6.7, "mean_absolute_difference_in_changes_between_members_as_percent_of_their_mean_size": 5.0}, "HSE06 against r²SCAN+rVV10": {"on_each_member's_sign": {"agree": 3, "disagree": 0}, "on_each_pair's_order": {"agree": 3, "disagree": 0}, "mean_difference": -4.17, "mean_absolute_difference_as_percent_of_the_mean_size": 1.0, "mean_absolute_difference_in_changes_between_members_as_percent_of_their_mean_size": 3.7}}}, {"quantity": "the barrier on the lowest free path found, in meV per formula unit", "methods_and_checks": ["DFT, from structures that the learned potential PET-MAD proposed. Each semilocal functional has its own relaxations, and any other method is a single point on those of r²SCAN+rVV10. A film is a bulk cell, strained from its own composition's stress-free wurtzite phase. A barrier is its top over the starting state, so it leaves out the larger climb from any lower structure on the way. On a free path the rows of atoms needn't reverse in step, so its barrier depends on the cell's size. The main method is r²SCAN+rVV10. The other methods have only the saddle that is highest in the main one. Barriers have no measured values. The nearest checks against measurements follow, for r²SCAN+rVV10. The steepest slope of a uniform reversal's energy against its polarisation, in stress-free cells, against alloy films' coercive fields: 4.0 times as large on 9 values (mark 50%). This missed our marks. In clamped AlScN it's 6 times. Films switch by nuclei and moving walls. That slope's relative changes, against those of coercive fields: the changes are 39% off; 12 of 14 go the right way. This met our marks."], "members": [{"member": "Hf", "r²SCAN+rVV10": 83.9, "r²SCAN": 80.1, "PBEsol": 82.0, "LDA": 85.4, "HSE06": 80.6}, {"member": "Zr", "r²SCAN+rVV10": 76.4, "r²SCAN": 72.5, "PBEsol": 74.9, "LDA": 78.6, "HSE06": 72.8}, {"member": "Si", "r²SCAN+rVV10": 72.4, "r²SCAN": 69.2, "PBEsol": 71.0, "LDA": 73.7, "HSE06": 70.3}], "agreement": {"margin": 2.0, "all methods": {"on_each_member's_sign": {"agree": 3, "disagree": 0}, "on_each_pair's_order": {"agree": 3, "disagree": 0}}, "r²SCAN against r²SCAN+rVV10": {"on_each_member's_sign": {"agree": 3, "disagree": 0}, "on_each_pair's_order": {"agree": 3, "disagree": 0}, "mean_difference": -3.63, "mean_absolute_difference_as_percent_of_the_mean_size": 4.7, "mean_absolute_difference_in_changes_between_members_as_percent_of_their_mean_size": 6.1}, "PBEsol against r²SCAN+rVV10": {"on_each_member's_sign": {"agree": 3, "disagree": 0}, "on_each_pair's_order": {"agree": 3, "disagree": 0}, "mean_difference": -1.6, "mean_absolute_difference_as_percent_of_the_mean_size": 2.1, "mean_absolute_difference_in_changes_between_members_as_percent_of_their_mean_size": 4.3}, "LDA against r²SCAN+rVV10": {"on_each_member's_sign": {"agree": 3, "disagree": 0}, "on_each_pair's_order": {"agree": 3, "disagree": 0}, "mean_difference": 1.67, "mean_absolute_difference_as_percent_of_the_mean_size": 2.1, "mean_absolute_difference_in_changes_between_members_as_percent_of_their_mean_size": 7.8}, "HSE06 against r²SCAN+rVV10": {"on_each_member's_sign": {"agree": 3, "disagree": 0}, "on_each_pair's_order": {"agree": 3, "disagree": 0}, "mean_difference": -3.0, "mean_absolute_difference_as_percent_of_the_mean_size": 3.9, "mean_absolute_difference_in_changes_between_members_as_percent_of_their_mean_size": 13.0}}}, {"quantity": "the polarisation that reverses by the layered hexagonal structure, in μC/cm²", "methods_and_checks": ["DFT, from structures that the learned potential PET-MAD proposed. Each semilocal functional has its own relaxations, and any other method is a single point on those of r²SCAN+rVV10. A film is a bulk cell, strained from its own composition's stress-free wurtzite phase. The nearest checks against measurements follow, for r²SCAN+rVV10. The polarisation, against the remanent one of AlScN, AlBN, AlYN, AlGdN, GaScN and ZnMgO films: 7% off on 15 values (mark 10%); the changes are 37% off; 6 of 6 go the right way. This met our marks."], "members": [{"member": "Hf", "r²SCAN+rVV10": 133.2, "r²SCAN": 133.0, "PBEsol": 132.1, "LDA": 134.3}, {"member": "Zr", "r²SCAN+rVV10": 131.0, "r²SCAN": 130.9, "PBEsol": 129.8, "LDA": 131.5}, {"member": "Si", "r²SCAN+rVV10": 141.4, "r²SCAN": 141.1, "PBEsol": 140.4, "LDA": 142.8}], "agreement": {"margin": 0.3, "all methods": {"on_each_member's_sign": {"agree": 3, "disagree": 0}, "on_each_pair's_order": {"agree": 3, "disagree": 0}}, "r²SCAN against r²SCAN+rVV10": {"on_each_member's_sign": {"agree": 3, "disagree": 0}, "on_each_pair's_order": {"agree": 3, "disagree": 0}, "mean_difference": -0.2, "mean_absolute_difference_as_percent_of_the_mean_size": 0.1, "mean_absolute_difference_in_changes_between_members_as_percent_of_their_mean_size": 1.9}, "PBEsol against r²SCAN+rVV10": {"on_each_member's_sign": {"agree": 3, "disagree": 0}, "on_each_pair's_order": {"agree": 3, "disagree": 0}, "mean_difference": -1.1, "mean_absolute_difference_as_percent_of_the_mean_size": 0.8, "mean_absolute_difference_in_changes_between_members_as_percent_of_their_mean_size": 1.9}, "LDA against r²SCAN+rVV10": {"on_each_member's_sign": {"agree": 3, "disagree": 0}, "on_each_pair's_order": {"agree": 3, "disagree": 0}, "mean_difference": 1.0, "mean_absolute_difference_as_percent_of_the_mean_size": 0.7, "mean_absolute_difference_in_changes_between_members_as_percent_of_their_mean_size": 8.7}}}]}